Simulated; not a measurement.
{"formula": "AgAu14Al", "space_group": "P4/mmm", "property": "relaxed structure and formation energy", "method": {"name": "r²SCAN", "program": "dft", "known_error": "On alloys and other crystals with few anions or none in our tests, it missed measured formation enthalpies by 0.05 eV per atom and volumes by 1.5% on average. Its competing phases and elements may have used any of our builds. Put on one zero, their energies agreed within 0.13 meV per atom in nine of ten, but about one magnetic run in fifty ended in another state."}, "notes": ["A learned potential took the relaxation's first steps, and DFT finished it. No distortion of lower symmetry was looked for, except any that an order of spins or orbitals brings, so the crystal may be unstable against one.", "The values with spin–orbit coupling rest on a further run, with no atom moved. All the others leave it out.", "The hull is built from a list of measured and predicted phases of these elements, in the same method. Most of those were relaxed by a learned potential and then loosely by DFT, which in a few left the potential's cell as it was.", "In our tests the cohesive energies of 22 transition metals missed by 0.4 eV per atom on average, and a compound carries its elements' errors in proportion.", "The states at the Fermi level are averaged over about 0.1 eV.", "A label such as Au1 counts that element's sites, in the structure's order.", "The formation energy is relative to fcc Ag, fcc Au and fcc Al.", "Our list of phases has no other structure of this formula, so none was compared."], "structure": {"cell": {"a": 5.841, "c": 8.124}, "sites": [["Ag", "1a", 0, 0, 0], ["Au", "1b", 0, 0, 0.5], ["Au", "1d", 0.5, 0.5, 0.5], ["Au", "2e", 0, 0.5, 0.5], ["Au", "2f", 0, 0.5, 0], ["Au", "8r", 0.2538, 0.2538, 0.2444], ["Al", "1c", 0.5, 0.5, 0]], "relaxed_in": "r²SCAN", "before_relaxation": {"source": "a calculated one from the Alexandria database", "space_group": "P4/mmm", "cell": {"a": 6.079, "c": 7.732}, "sites": [["Ag", "1a", 0, 0, 0], ["Au", "1b", 0, 0, 0.5], ["Au", "1d", 0.5, 0.5, 0.5], ["Au", "2e", 0, 0.5, 0.5], ["Au", "2f", 0, 0.5, 0], ["Au", "8r", 0.2554, 0.2554, 0.2447], ["Al", "1c", 0.5, 0.5, 0]]}}, "values": {"formation_energy_eV_per_atom": -0.066, "energy_above_hull_meV_per_atom": 16, "cohesive_energy_eV_per_atom": 3.46, "band_gap_eV": 0.0, "states_at_fermi_level_per_eV_per_atom": 0.32, "unenhanced_sommerfeld_coefficient_mJ_per_K2_per_mol_of_atoms": 0.75, "density_g_per_cm3": 17.33, "volume_Å3_per_atom": 17.32, "magnetic_order": "none", "formation_energy_with_spin_orbit_eV_per_atom": -0.068, "band_gap_with_spin_orbit_eV": 0.0, "states_at_fermi_level_with_spin_orbit_per_eV_per_atom": 0.34, "dimensions_of_bonding": 3, "is_polar": false, "nearest_neighbours_Å": {"Au–Al": 2.84, "Au–Au": 2.86, "Ag–Au": 2.89}, "neighbours": {"Ag": "12 Au (8 at 2.89 and 4 at 2.92 Å) [cuboctahedron]", "Au1 and Au3": "12 Au at 2.92 to 2.95 Å [cuboctahedron]", "Au2": "12 Au (8 at 2.91 and 4 at 2.92 Å) [cuboctahedron]", "Au4": "8 Au at 2.86 Å, 2 Ag at 2.92 Å and 2 Al at 2.92 Å [cuboctahedron]", "Au5": "1 Al at 2.84 Å, 10 Au at 2.86 to 2.96 Å and 1 Ag at 2.89 Å [cuboctahedron]", "Al": "12 Au (8 at 2.84 and 4 at 2.92 Å) [cuboctahedron]"}, "lowest_mixture_of_other_formulas": [{"formula": "AgAu8", "space_group": "I4/mmm", "share_of_atoms": 0.562, "formation_energy_eV_per_atom": -0.028, "structure_is_from": "Alexandria"}, {"formula": "Au4Al", "space_group": "P2_13", "share_of_atoms": 0.312, "formation_energy_eV_per_atom": -0.212, "structure_is_from": "the Materials Project"}, {"formula": "Au", "share_of_atoms": 0.125}], "energy_above_that_mixture_meV_per_atom": 16}, "notes_on_the_results": {"notes": ["No lower state came from starting with parallel spins."]}, "run_times": {"relaxation_and_ground_state": ["The learned potential PET-MAD, first guess at the structure, which DFT may not use (16 atoms): 13 s on 4 vCPUs (AMD EPYC).", "r²SCAN single point, 4 runs (16 atoms): from 18 s (108 k-points, light settings) to 31 s (108 k-points, spin-polarised, light settings) on 4 vCPUs (Intel Xeon), summing to 96 s.", "r²SCAN single point (16 atoms, 768 k-points): 22 s on 16 vCPUs (Intel Xeon).", "r²SCAN relaxation, 2 runs (16 atoms): 27 s (150 k-points, 7 steps) and 45 s (768 k-points, 5 steps) on 16 vCPUs (Intel Xeon).", "r²SCAN single point with band energies (16 atoms, 150 k-points, bands at 97 k-points): 22 s on 16 vCPUs (Intel Xeon).", "r²SCAN single point with density of states (16 atoms, 64 k-points, 512-point k-mesh for the density of states): 15 s on 16 vCPUs (Intel Xeon).", "r²SCAN+SOC single point with density of states (16 atoms, 64 k-points, 512-point k-mesh for the density of states): 79 s on 16 vCPUs (Intel Xeon).", "Together these used 63 vCPU-minutes."]}}